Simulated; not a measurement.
{"series": "Responses to fields and strains: ZnO with 24 Mg on cation sites, in a cell of 48 formula units, as a film", "what_changes": "the strain", "about": "These values are gathered from the members' own records, and the series may have further members that aren't given here. A pair of members is compared in the methods that have both. The methods disagree on it if two put it in opposite orders, each by more than any stated margin, and it's otherwise too close to tell if one is within that margin. Signs are counted likewise. A percentage is null where the mean size is within the margin. Agreement between methods doesn't show that they're right.", "quantities": [{"quantity": "the wurtzite phase's static permittivity along c", "methods_and_checks": ["DFT, for one domain at 0 K, from structures that the learned potential PET-MAD proposed. Each functional has its own relaxations. Against measurements, the static permittivity of stress-free cells in r²SCAN+rVV10 had errors of +12 to +18% (2 values) in ZnO and its alloys."], "members": [{"member": "-3%", "r²SCAN+rVV10": 7.05, "r²SCAN": 7.13, "PBEsol": 7.68, "LDA": 7.26}, {"member": "-2%", "r²SCAN+rVV10": 7.25, "r²SCAN": 7.33, "PBEsol": 7.89, "LDA": 7.46}, {"member": "-1%", "r²SCAN+rVV10": 7.48, "r²SCAN": 7.55, "PBEsol": 8.13, "LDA": 7.69}, {"member": "0%", "r²SCAN+rVV10": 7.76, "r²SCAN": 7.82, "PBEsol": 8.43, "LDA": 7.97}, {"member": "1%", "r²SCAN+rVV10": 8.12, "r²SCAN": 8.16, "PBEsol": 8.8, "LDA": 8.34}, {"member": "2%", "r²SCAN+rVV10": 8.63, "r²SCAN": 8.62, "PBEsol": 9.31, "LDA": 8.86}, {"member": "3%", "r²SCAN+rVV10": 9.61, "r²SCAN": 9.38, "PBEsol": 10.17, "LDA": 9.81}], "agreement": {"margin": 0.05, "all methods": {"on_each_member's_sign": {"agree": 7, "disagree": 0}, "on_each_pair's_order": {"agree": 21, "disagree": 0}}, "r²SCAN against r²SCAN+rVV10": {"on_each_member's_sign": {"agree": 7, "disagree": 0}, "on_each_pair's_order": {"agree": 21, "disagree": 0}, "mean_difference": 0.0129, "mean_absolute_difference_as_percent_of_the_mean_size": 1.0, "mean_absolute_difference_in_changes_between_members_as_percent_of_their_mean_size": 10.3}, "PBEsol against r²SCAN+rVV10": {"on_each_member's_sign": {"agree": 7, "disagree": 0}, "on_each_pair's_order": {"agree": 21, "disagree": 0}, "mean_difference": 0.644, "mean_absolute_difference_as_percent_of_the_mean_size": 8.1, "mean_absolute_difference_in_changes_between_members_as_percent_of_their_mean_size": 4.4}, "LDA against r²SCAN+rVV10": {"on_each_member's_sign": {"agree": 7, "disagree": 0}, "on_each_pair's_order": {"agree": 21, "disagree": 0}, "mean_difference": 0.213, "mean_absolute_difference_as_percent_of_the_mean_size": 2.7, "mean_absolute_difference_in_changes_between_members_as_percent_of_their_mean_size": 1.0}}}, {"quantity": "the wurtzite phase's e33, in C/m²", "methods_and_checks": ["DFT, for one domain at 0 K, from structures that the learned potential PET-MAD proposed. Each functional has its own relaxations. Against measurements, the constants e of stress-free cells in r²SCAN+rVV10 had errors of +9 to +43% (3 values) in ZnO and its alloys."], "members": [{"member": "-3%", "r²SCAN+rVV10": 1.08, "r²SCAN": 1.04, "PBEsol": 1.03, "LDA": 1.1}, {"member": "-2%", "r²SCAN+rVV10": 1.21, "r²SCAN": 1.16, "PBEsol": 1.16, "LDA": 1.23}, {"member": "-1%", "r²SCAN+rVV10": 1.36, "r²SCAN": 1.31, "PBEsol": 1.31, "LDA": 1.38}, {"member": "0%", "r²SCAN+rVV10": 1.54, "r²SCAN": 1.48, "PBEsol": 1.48, "LDA": 1.56}, {"member": "1%", "r²SCAN+rVV10": 1.77, "r²SCAN": 1.69, "PBEsol": 1.7, "LDA": 1.79}, {"member": "2%", "r²SCAN+rVV10": 2.08, "r²SCAN": 1.97, "PBEsol": 1.99, "LDA": 2.1}, {"member": "3%", "r²SCAN+rVV10": 2.62, "r²SCAN": 2.39, "PBEsol": 2.43, "LDA": 2.63}], "agreement": {"margin": 0.015, "all methods": {"on_each_member's_sign": {"agree": 7, "disagree": 0}, "on_each_pair's_order": {"agree": 21, "disagree": 0}}, "r²SCAN against r²SCAN+rVV10": {"on_each_member's_sign": {"agree": 7, "disagree": 0}, "on_each_pair's_order": {"agree": 21, "disagree": 0}, "mean_difference": -0.0886, "mean_absolute_difference_as_percent_of_the_mean_size": 5.3, "mean_absolute_difference_in_changes_between_members_as_percent_of_their_mean_size": 10.6}, "PBEsol against r²SCAN+rVV10": {"on_each_member's_sign": {"agree": 7, "disagree": 0}, "on_each_pair's_order": {"agree": 21, "disagree": 0}, "mean_difference": -0.08, "mean_absolute_difference_as_percent_of_the_mean_size": 4.8, "mean_absolute_difference_in_changes_between_members_as_percent_of_their_mean_size": 7.7}, "LDA against r²SCAN+rVV10": {"on_each_member's_sign": {"agree": 7, "disagree": 0}, "on_each_pair's_order": {"agree": 21, "disagree": 0}, "mean_difference": 0.0186, "mean_absolute_difference_as_percent_of_the_mean_size": 1.1, "mean_absolute_difference_in_changes_between_members_as_percent_of_their_mean_size": 0.4}}}, {"quantity": "the wurtzite phase's d33 with its plane clamped, in pm/V", "methods_and_checks": ["DFT, for one domain at 0 K, from structures that the learned potential PET-MAD proposed. Each functional has its own relaxations. Against measurements, the constants d of stress-free cells in r²SCAN+rVV10 had errors of +71 to +122% (2 values) in ZnO and its alloys."], "members": [{"member": "-3%", "r²SCAN+rVV10": 4.26, "r²SCAN": 4.11, "PBEsol": 4.28, "LDA": 4.2}, {"member": "-2%", "r²SCAN+rVV10": 5.25, "r²SCAN": 5.06, "PBEsol": 5.29, "LDA": 5.18}, {"member": "-1%", "r²SCAN+rVV10": 6.58, "r²SCAN": 6.32, "PBEsol": 6.63, "LDA": 6.47}, {"member": "0%", "r²SCAN+rVV10": 8.47, "r²SCAN": 8.09, "PBEsol": 8.5, "LDA": 8.31}, {"member": "1%", "r²SCAN+rVV10": 11.39, "r²SCAN": 10.72, "PBEsol": 11.3, "LDA": 11.14}, {"member": "2%", "r²SCAN+rVV10": 16.82, "r²SCAN": 15.24, "PBEsol": 16.17, "LDA": 16.31}, {"member": "3%", "r²SCAN+rVV10": 32.93, "r²SCAN": 25.69, "PBEsol": 27.77, "LDA": 30.91}], "agreement": {"margin": 0.05, "all methods": {"on_each_member's_sign": {"agree": 7, "disagree": 0}, "on_each_pair's_order": {"agree": 21, "disagree": 0}}, "r²SCAN against r²SCAN+rVV10": {"on_each_member's_sign": {"agree": 7, "disagree": 0}, "on_each_pair's_order": {"agree": 21, "disagree": 0}, "mean_difference": -1.5, "mean_absolute_difference_as_percent_of_the_mean_size": 12.2, "mean_absolute_difference_in_changes_between_members_as_percent_of_their_mean_size": 21.5}, "PBEsol against r²SCAN+rVV10": {"on_each_member's_sign": {"agree": 7, "disagree": 0}, "on_each_pair's_order": {"agree": 21, "disagree": 0}, "mean_difference": -0.823, "mean_absolute_difference_as_percent_of_the_mean_size": 7.0, "mean_absolute_difference_in_changes_between_members_as_percent_of_their_mean_size": 15.0}, "LDA against r²SCAN+rVV10": {"on_each_member's_sign": {"agree": 7, "disagree": 0}, "on_each_pair's_order": {"agree": 21, "disagree": 0}, "mean_difference": -0.454, "mean_absolute_difference_as_percent_of_the_mean_size": 3.7, "mean_absolute_difference_in_changes_between_members_as_percent_of_their_mean_size": 6.1}}}, {"quantity": "the wurtzite phase's thickness coupling kt², in %", "methods_and_checks": ["DFT, for one domain at 0 K, from structures that the learned potential PET-MAD proposed. Each functional has its own relaxations. This quantity wasn't checked against measurements in ZnO."], "members": [{"member": "-3%", "r²SCAN+rVV10": 6.9, "r²SCAN": 6.3, "PBEsol": 6.1, "LDA": 6.7}, {"member": "-2%", "r²SCAN+rVV10": 9.0, "r²SCAN": 8.3, "PBEsol": 8.1, "LDA": 8.8}, {"member": "-1%", "r²SCAN+rVV10": 11.9, "r²SCAN": 11.0, "PBEsol": 10.7, "LDA": 11.6}, {"member": "0%", "r²SCAN+rVV10": 16.0, "r²SCAN": 14.7, "PBEsol": 14.4, "LDA": 15.5}, {"member": "1%", "r²SCAN+rVV10": 21.9, "r²SCAN": 20.1, "PBEsol": 19.8, "LDA": 21.2}, {"member": "2%", "r²SCAN+rVV10": 31.4, "r²SCAN": 28.2, "PBEsol": 28.0, "LDA": 30.4}, {"member": "3%", "r²SCAN+rVV10": 50.3, "r²SCAN": 42.5, "PBEsol": 42.8, "LDA": 48.3}], "agreement": {"margin": 0.15, "all methods": {"on_each_member's_sign": {"agree": 7, "disagree": 0}, "on_each_pair's_order": {"agree": 21, "disagree": 0}}, "r²SCAN against r²SCAN+rVV10": {"on_each_member's_sign": {"agree": 7, "disagree": 0}, "on_each_pair's_order": {"agree": 21, "disagree": 0}, "mean_difference": -2.33, "mean_absolute_difference_as_percent_of_the_mean_size": 11.1, "mean_absolute_difference_in_changes_between_members_as_percent_of_their_mean_size": 14.9}, "PBEsol against r²SCAN+rVV10": {"on_each_member's_sign": {"agree": 7, "disagree": 0}, "on_each_pair's_order": {"agree": 21, "disagree": 0}, "mean_difference": -2.5, "mean_absolute_difference_as_percent_of_the_mean_size": 11.9, "mean_absolute_difference_in_changes_between_members_as_percent_of_their_mean_size": 14.1}, "LDA against r²SCAN+rVV10": {"on_each_member's_sign": {"agree": 7, "disagree": 0}, "on_each_pair's_order": {"agree": 21, "disagree": 0}, "mean_difference": -0.7, "mean_absolute_difference_as_percent_of_the_mean_size": 3.3, "mean_absolute_difference_in_changes_between_members_as_percent_of_their_mean_size": 4.0}}}, {"quantity": "the wurtzite phase's C33, in GPa", "methods_and_checks": ["DFT, for one domain at 0 K, from structures that the learned potential PET-MAD proposed. Each functional has its own relaxations. Against measurements, the stiffness of stress-free cells in r²SCAN+rVV10 had errors of −19 to +14% (5 values) in ZnO and its alloys."], "members": [{"member": "-3%", "r²SCAN+rVV10": 254.0, "r²SCAN": 253.0, "PBEsol": 241.0, "LDA": 262.0}, {"member": "-2%", "r²SCAN+rVV10": 230.0, "r²SCAN": 230.0, "PBEsol": 219.0, "LDA": 237.0}, {"member": "-1%", "r²SCAN+rVV10": 207.0, "r²SCAN": 207.0, "PBEsol": 197.0, "LDA": 213.0}, {"member": "0%", "r²SCAN+rVV10": 182.0, "r²SCAN": 183.0, "PBEsol": 174.0, "LDA": 188.0}, {"member": "1%", "r²SCAN+rVV10": 155.0, "r²SCAN": 158.0, "PBEsol": 150.0, "LDA": 160.0}, {"member": "2%", "r²SCAN+rVV10": 124.0, "r²SCAN": 129.0, "PBEsol": 123.0, "LDA": 129.0}, {"member": "3%", "r²SCAN+rVV10": 80.0, "r²SCAN": 93.0, "PBEsol": 87.0, "LDA": 85.0}], "agreement": {"margin": 1.5, "all methods": {"on_each_member's_sign": {"agree": 7, "disagree": 0}, "on_each_pair's_order": {"agree": 21, "disagree": 0}}, "r²SCAN against r²SCAN+rVV10": {"on_each_member's_sign": {"agree": 7, "disagree": 0}, "on_each_pair's_order": {"agree": 21, "disagree": 0}, "mean_difference": 3.0, "mean_absolute_difference_as_percent_of_the_mean_size": 1.9, "mean_absolute_difference_in_changes_between_members_as_percent_of_their_mean_size": 7.0}, "PBEsol against r²SCAN+rVV10": {"on_each_member's_sign": {"agree": 7, "disagree": 0}, "on_each_pair's_order": {"agree": 21, "disagree": 0}, "mean_difference": -5.86, "mean_absolute_difference_as_percent_of_the_mean_size": 4.5, "mean_absolute_difference_in_changes_between_members_as_percent_of_their_mean_size": 10.8}, "LDA against r²SCAN+rVV10": {"on_each_member's_sign": {"agree": 7, "disagree": 0}, "on_each_pair's_order": {"agree": 21, "disagree": 0}, "mean_difference": 6.0, "mean_absolute_difference_as_percent_of_the_mean_size": 3.4, "mean_absolute_difference_in_changes_between_members_as_percent_of_their_mean_size": 1.8}}}]}